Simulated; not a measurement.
{"formula": "La2AlSb4", "space_group": "P-4m2", "property": "Bader charges", "method": {"name": "r²SCAN+rVV10, with Bader's analysis of the density", "program": "our DFT code", "known_error": "In our tests on over 100 crystals, our DFT code's and VASP's mean charges of an element differed by 0.01 e in the median, and by about 0.3 e at most, in perchlorates, where our DFT code's match a calculation with all the electrons."}, "notes": ["Sites are numbered by element in the order of the structure's list, and are given only where an element's atoms differ by 0.05 e or more.", "A Bader charge is not an oxidation state: in a salt it's usually smaller, and in an alloy it also counts how the atoms share the space.", "Our own script averages the atoms' charges, and gives any maximum of the density on a bond between two like atoms of a non-metal or metalloid to those atoms.", "Electrons between the atoms, as in an electride, count as an atom's unless the density has a maximum there.", "The values leave out spin–orbit coupling."], "structure": {"cell": {"a": 4.389, "c": 10.658}, "sites": [["La", "2g", 0, 0.5, 0.2639], ["Al", "1a", 0, 0, 0], ["Sb", "1c", 0.5, 0.5, 0.5], ["Sb", "1d", 0, 0, 0.5], ["Sb", "2g", 0, 0.5, 0.8505]], "relaxed_in": "r²SCAN+rVV10", "starting_structure": "a calculated one from the Alexandria database"}, "values": {"mean_charges_e": {"La": 1.49, "Al": 1.52, "Sb": -1.13}, "charges_of_unlike_sites_e": {"Sb1": -0.62, "Sb2": -0.63, "Sb3": -1.62}, "mean_basin_volumes_Å3": {"La": 23.6, "Al": 11.3, "Sb": 36.7}}, "ground_state": {"method": "r²SCAN+rVV10", "program": "our DFT code", "energy_above_hull_meV_per_atom": 31, "magnetic_order": "none"}, "run_times": {"this_property": ["Our DFT code, r²SCAN+rVV10 single point with Bader charges (7 atoms, 432 k-points): 31 s on 4 vCPUs (AMD EPYC)."]}}